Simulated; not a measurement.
{"formula": "Ge", "space_group": "Fd-3m", "property": "spin–orbit splittings at the band edges", "method": {"name": "r²SCAN with spin–orbit coupling", "program": "dft", "known_error": "In our tests on 11 semiconductors with no atom heavier than tellurium, r²SCAN's split-off energies were typically 5% under the measured ones (in Carrier and Wei, arXiv:cond-mat/0403409), while its gaps are usually too narrow, and its spin splittings have had only one test against measurement (Sakano et al., arXiv:1205.3005)."}, "notes": ["The bands, and so the gap, were made self-consistent with spin–orbit coupling, with no atom moved.", "The crystal has an inversion, which with time reversal keeps every level twofold, so no band's spins are split."], "values": {"r²SCAN_gap_without_the_coupling_eV": 1.06, "r²SCAN_gap_with_the_coupling_eV": 1.06, "valence_top_at": "L", "conduction_bottom_at": "L", "valence_spin_splitting_meV": 0, "valence_spin_splitting_coefficient_α_eV_Å": 0, "conduction_spin_splitting_meV": 0, "conduction_spin_splitting_coefficient_α_eV_Å": 0}, "structure": {"origin_choice": 2, "cell": {"a": 15.249}, "sites": [["Ge", "8a", 0.125, 0.125, 0.125], ["Ge", "32e", 0.2169, 0.2169, 0.2169], ["Ge", "96g", 0.0674, 0.0674, 0.3704]], "relaxed_in": "r²SCAN", "starting_structure": "a calculated one from the Materials Project"}, "ground_state": {"method": "r²SCAN", "program": "dft", "energy_above_hull_meV_per_atom": 45, "magnetic_order": "none"}, "notes_on_the_results": {"notes": ["Without the coupling, neither edge is a threefold level that lies clear of the other bands, so no split-off energy is given.", "The remaining notes are on the crystal's structure and ground state.", "Another structure of this formula, a measured one (COD 9011999) in space group Fd-3m too but with its atoms arranged differently, lies 44 meV per atom below the crystal.", "At its size, the gap in r²SCAN is typically 20 to 40% too narrow, by our tests, and can be under half the real one."]}, "run_times": {"this_property": ["r²SCAN+SOC single point with band energies (34 atoms, 16 k-points, with a search for the band edges over many further k-points): 34 s on 16 vCPUs (AMD EPYC)."]}}